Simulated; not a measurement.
{"formula": "Ni2AuSe4", "space_group": "P-1", "property": "plasma frequency and Fermi velocity", "method": {"name": "r²SCAN", "program": "The DFT code and BoltzTraP2 26.3.1", "known_error": "In our tests on 28 metals, its plasma frequencies missed the measured ones by 13% in the median and were mostly too high, most of all in the magnets Fe and FeSn, at 1.7 and 2.6 times the measured."}, "notes": ["BoltzTraP2 interpolated the bands from 722 irreducible k-points. The sums over the Fermi surface are at 300 K, without spin–orbit coupling. The plasma frequency is Drude's, unscreened. All electrons are taken to have one mean free path λ, which isn't calculated. Correlations that make electrons heavier are left out."], "structure": {"cell": {"a": 3.838, "b": 6.381, "c": 6.491, "alpha": 79.15, "beta": 78.64, "gamma": 84.69}, "sites": [["Ni", "2i", 0.3514, 0.4624, 0.2878], ["Au", "1a", 0, 0, 0], ["Se", "2i", 0.1745, 0.6833, 0.5367], ["Se", "2i", 0.4599, 0.2604, 1.0095]], "relaxed_in": "r²SCAN", "starting_structure": "a calculated one from the Alexandria database"}, "values": {"plasma_frequency_eV": 2.68, "rms_fermi_velocity_1e5_m_per_s": 3.18, "resistivity_times_mean_free_path_1e-16_ohm_m2": 23.3, "lowest_plasma_frequency_eV": 1.91, "highest_plasma_frequency_eV": 3.51, "resistivity_times_mean_free_path_along_best_axis_1e-16_ohm_m2": 14.1, "resistivity_times_mean_free_path_along_worst_axis_1e-16_ohm_m2": 42.5}, "ground_state": {"method": "r²SCAN", "program": "dft", "energy_above_hull_meV_per_atom": 85, "magnetic_order": "none"}, "notes_on_the_results": {"notes": ["The plasma frequency is 3.51 eV at 7° from a, 2.37 at 8° from b and 1.91 at 7° from the normal to the ab plane, with a root mean square of 2.68. On their own k-mesh, these sums have 0.60 states per eV and atom at the Fermi level.", "The resistivity times λ is 14.1 × 10⁻¹⁶ Ω m² at 6° from the normal to the bc plane, 28.9 at 12° from b and 42.5 at 14° from the normal to the ab plane, with a harmonic mean of 23.3."]}, "run_times": {"this_property": ["r²SCAN single point with band energies, 3 runs (7 atoms, 300 k-points): from 20 s (bands at 320 k-points) to 35 s (bands at 722 k-points) on 16 vCPUs (Intel Xeon), summing to 78 s.", "BoltzTraP2, band interpolation and Boltzmann transport, 2 runs (7 atoms, 5 bands): 3 s (254 irreducible k-points) and 4 s (722 irreducible k-points) on 4 vCPUs (AMD EPYC).", "Together these used 21 vCPU-minutes."]}}